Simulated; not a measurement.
{"formula": "YIrSi", "space_group": "Pnma", "property": "surface energy and work function", "of": {"face": "(0 0 1)", "termination": "Y, with Si at 0.59 Å beneath it as cut"}, "method": {"name": "r²SCAN on a slab", "program": "our DFT code", "known_error": "In our r²SCAN tests, work functions were 0.2 eV too low on average and up to 0.7 (37 faces of 16 crystals), and five elements' mean surface energies within 21% of measurement; compounds' are untested."}, "notes": ["The surface stress is rough: in our test on one face of a metal, it went from 0.8 to 1.9 N/m with the mesh and the thickness.", "The cut breaks 20.7 Y–Ir (2.99 to 3.01 Å), 13.8 Y–Si (2.93 Å), 6.9 Ir–Si (2.61 Å) and 6.9 Y–Y (3.55 Å) bonds per nm², for the two new faces together.", "The slab is bare and stoichiometric. A learned potential (PET-OMat) chose its cut and starting positions, from which r²SCAN relaxed it. A reconstruction may have been missed, and no other thickness was tried.", "The values leave out spin–orbit coupling."], "values": {"surface_energy_J_per_m2": 1.8, "work_function_eV": 2.58, "tensile_surface_stress_averaged_over_directions_N_per_m": 2.4, "outer_atoms_move_out_from_slab_middle_A": {"Y": -0.04}}, "structure": {"cell": {"a": 6.852, "b": 4.222, "c": 7.428}, "sites": [["Y", "4c", 0.0014, 0.25, 0.1877], ["Ir", "4c", 0.1559, 0.25, 0.5665], ["Si", "4c", 0.3002, 0.25, 0.8912]], "relaxed_in": "r²SCAN", "starting_structure": "a calculated one from the Materials Project", "slab": {"atoms": 24, "thickness_A": 14.9, "surface_cell": {"a": 4.22, "b": 6.85, "gamma": 90.0}}}, "ground_state": {"method": "r²SCAN", "program": "our DFT code", "energy_above_hull_meV_per_atom": 0, "magnetic_order": "none"}, "notes_on_the_results": {"notes": ["The remaining notes are on the crystal's structure and ground state.", "An estimate puts this formula's other structure higher. It rests on a stored DFT result in ABINIT's r²SCAN, shifted by a fit to the scale of our DFT code's r²SCAN. Only the shift depends on a structure that a learned potential relaxed."]}, "run_times": {"this_property": ["The learned potential PET-OMat, first guess at the structure, which DFT may not use (12 atoms): 7 s on 4 vCPUs (Intel Xeon).", "The learned potential PET-OMat, screening and relaxations of candidate slabs, 3 runs (at most 112 atoms): from 65 s (1 face) to 2.9 min (14 faces) on 16 vCPUs (AMD EPYC), summing to 5.1 min.", "Our DFT code, r²SCAN relaxation in a fixed cell, 4 runs (cell with vacuum): from 33 s (36 atoms, 36 k-points, 5 steps) to 1.9 min (48 atoms, 27 k-points, 7 steps) on 16 vCPUs, summing to 4.6 min.", "Our DFT code, r²SCAN single point (36 atoms, 78 k-points, cell with vacuum): 4 s on one H100 GPU.", "Our DFT code, r²SCAN single point (12 atoms, 1,014 k-points): 93 s on 4 vCPUs (Intel Xeon 6975P-C).", "Our DFT code, r²SCAN single point, 6 runs: from 20 s (24 atoms, 104 k-points, cell with vacuum) to 82 s (48 atoms, 52 k-points, cell with vacuum) on 16 vCPUs, summing to 4.6 min.", "Together these used 3.9 vCPU-hours and 4 s of an H100.", "These runs were for 4 cuts of its faces together."]}}